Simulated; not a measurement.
{"film": "amorphous In–Ga–Zn oxide (In:Ga:Zn = 1:3:6)", "defect": "an oxygen vacancy", "method": "Plane-wave PAW DFT in VASP 6.6.1, with the potentials In_d, Ga_d_GW, Zn, O and H, at 450 eV, in a periodic amorphous cell of about 72 metal atoms, made self-consistent at the one k-point (¼, ¼, ¼). Each run begins with a rough one in PBEsol, which in a charged cell gives a BRMIX warning, as it starts from neutral atoms. Every run is a single point at a structure that r²SCAN relaxed in our DFT code, in a cell that a learned potential had quenched. A defect's structure is a minimum from a search about one site. It needn't be the lowest there, nor its charge the stable one. The cell has one defect for about 100 O, and a uniform background cancels any charge. Its O are matched to the perfect film's by the least movement, which also names any vacant site, and a distance from the defect is from the nearest of that site and its H. r²SCAN and LAK are meta-GGAs, and HSE06 is a screened hybrid. A quadrupole coupling, as NMR sees it, is C_Q = eQV_zz/h, where V_zz is the largest principal value in size of the electric field gradient at the nucleus, with the atoms at rest and no spin. η is that tensor's asymmetry, from 0 to 1, and near 1 the sign of C_Q means little. Q is 2.85783 for ²H, −25.58 for ¹⁷O, 772 for ¹¹⁵In, 107 for ⁷¹Ga and 122 for ⁶⁷Zn, in mb (Pyykkö, Mol. Phys. 116, 1328, 2018), the last good to 8%. The cores are frozen, so their polarisation is left out. The atoms described are any H, any hydroxyl's O, the nearest metal to any H on metal and, where electrons are trapped, the nearby metal or pair of metals whose spheres gain most s electrons in r²SCAN. Beside an H, those must also match the metals that hold the electrons in our DFT code. If that leaves no O or no metal, the most changed one is added, which is that within 4 Å whose 1s level the defect moves most, up or down. In, Ga and Zn count as bonded to O within 2.65, 2.35 and 2.5 Å, and to H within 2.45, 2.2 and 2.25, and H to O within 1.3.", "film's_making": "The film is modelled by 8 cubic, periodic and stoichiometric cells of 154 atoms, with no surface and no hydrogen of their own. A learned potential cooled each from a melt, at 10 K/ps from 1,900 to 700 K, at no pressure. r²SCAN relaxed the cells to zero pressure, though a cube keeps a shear stress of about 1 GPa, and aged them: it put a vacancy (neutral, and +2) or a proton at each O, or a hydride beside each metal atom, relaxed, undid that and relaxed again, and kept any form that was over 0.04 eV lower with no O–O or metal–metal bond. A wider search can still find lower ones. A sputtered or ALD film isn't made so, and its structure may differ.", "known_errors": "Against PySCF's r²SCAN with all electrons in 11 small molecules, the gradients at In, Ga and Zn were on average 10 to 12% too small with the usual potentials, and 2 to 4% with semicore ones, which free the next s and p shells. With either they were about 4% too small at O, and 3% too large at H. In four cells of amorphous InGaZnO₄, semicore potentials raised In's by 10%, Ga's by 9% and Zn's by 4%. No value here is corrected for that. In five defects' cells with the usual potentials, a cutoff of 600 eV or four k-points moved an element's in r²SCAN by under 1% on average. No larger cell was tried, and no second code has repeated a film.", "lab_check": "Against seven measured couplings of Zn, Ga and O in crystalline oxides and hydroxides, r²SCAN's median miss was 20%, which misses our bar of 15%, LAK's 20% and HSE06's 18%. r²SCAN's were 20 to 26% too small at three Ga, 43% at the one Zn, and up to 17% too large at three O. With semicore potentials, which we tried afterwards, its median miss was 18%. We found none at In or H, or in a film.", "series": "Quadrupole couplings: oxygen vacancies in amorphous In–Ga–Zn oxide (In:Ga:Zn = 1:3:6)", "cell": {"name": "cell 2, site 80", "atoms_with_no_defect": "In7 Ga21 Zn42 O84", "side_Å": 12.38, "film's_density_g/cm³": 5.44}, "charge": "+2", "metals_about_the_vacant_site_in_the_perfect_film": "InZn3", "atoms_within_4_Å_of_the_defect_or_described_below,_by_their_numbers_in_this_cell,_xyz_in_Å": "the vacant site: 0.00 0.00 0.00; O 83: 0.18 1.49 -0.27; Zn 69: 1.61 1.20 0.98; In 3: 0.72 0.85 -2.16; O 108: -0.79 -1.76 1.61; O 84: 1.12 -1.16 -1.98; Zn 43: 0.63 -2.56 -0.82; O 142: 1.93 -0.43 1.99; Ga 7: -0.87 2.85 0.50; Zn 40: -2.54 -0.92 1.38; Zn 37: -2.60 1.31 -1.24; O 104: -3.18 -0.51 -0.42; O 101: -1.39 1.13 -2.74; Zn 65: 0.40 -1.34 3.00; O 113: -1.41 2.20 2.10; Zn 38: -2.36 -1.90 -1.49; O 126: -1.15 -3.29 -0.68; Ga 13: 2.68 -2.01 1.37; O 87: 1.42 2.26 2.70; O 125: 3.26 2.03 0.29; O 133: 1.98 -3.30 0.26; Ga 27: -1.47 -3.40 1.16; O 139: 2.89 1.07 -2.43; O 134: -2.44 3.07 -0.41", "nuclei": [{"nucleus": "¹⁷O of atom 84", "is": "the most changed O within 4 Å", "neighbours_(and_how_many_O_each_metal_has)": "Ga at 1.84 Å (4 O), Zn at 1.89 Å (3 O), In at 2.06 Å (5 O)", "from_the_defect_Å": 2.56, "in_the_perfect_film": "Ga at 1.78 Å (4 O), Zn at 1.91 Å (4 O), In at 2.08 Å (6 O)", "moved_from_there_Å": 0.26, "in_the_perfect_film_in_r²SCAN": {"C_Q_MHz": 5.3, "η": 0.31}, "C_Q_MHz": {"r²SCAN": 6.26, "LAK": 5.88, "HSE06": 6.48}, "η": {"r²SCAN": 0.12, "LAK": 0.11, "HSE06": 0.12}}, {"nucleus": "⁶⁷Zn of atom 43", "is": "the most changed metal within 4 Å", "neighbours": "O at 1.88, 1.89 and 1.92 Å; nearest metal Ga at 3.00 Å", "from_the_defect_Å": 2.76, "in_the_perfect_film": "O at 1.91, 1.96, 2.01 and 2.11 Å; nearest metal Ga at 2.90 Å", "moved_from_there_Å": 0.65, "in_the_perfect_film_in_r²SCAN": {"C_Q_MHz": 18.4, "η": 0.98}, "C_Q_MHz": {"r²SCAN": 55.1, "LAK": 56.1, "HSE06": 55.5}, "η": {"r²SCAN": 0.07, "LAK": 0.07, "HSE06": 0.08}}], "other_atoms_within_4_Å": {"columns": "the atom (and its neighbours), its distance from the defect in Å, C_Q in MHz in the perfect film in r²SCAN, the same here in r²SCAN, LAK and HSE06, and η here in r²SCAN", "rows": ["O 83 (InGaZn) 1.53 4.16 4.68 4.26 4.94 0.63", "Zn 69 (4 O) 2.23 -15.0 16.5 16.8 16.8 0.82", "In 3 (5 O, was 6 O) 2.43 169 147 146 157 0.26", "O 108 (GaZn2) 2.51 4.69 3.45 3.16 3.63 0.38", "O 142 (InGaZn2) 2.81 -3.14 -2.95 -2.79 -3.12 0.88", "Ga 7 (4 O) 3.02 14.6 -9.1 -9.1 -9.4 0.92", "Zn 40 (4 O, was 5 O) 3.03 15.0 28.1 28.6 28.3 0.15", "Zn 37 (4 O) 3.16 24.0 24.5 24.9 24.8 0.27", "O 104 (GaZn3) 3.24 3.43 2.30 2.33 2.29 0.79", "O 101 (InGaZn2) 3.28 -2.07 1.63 1.53 1.73 0.45", "Zn 65 (4 O) 3.31 25.2 -22.6 -22.8 -23.6 0.88", "O 113 (Ga2Zn, was Ga2Zn2) 3.36 -2.50 4.68 4.26 4.91 0.77", "Zn 38 (4 O) 3.37 -16.7 -14.9 -15.1 -15.6 0.59", "O 126 (GaZn3) 3.55 2.06 2.18 2.09 2.24 0.49", "Ga 13 (5 O) 3.62 -22.5 -20.1 -20.4 -21.1 0.63", "O 87 (In2Zn2) 3.80 1.61 2.46 2.36 2.57 0.83", "O 125 (InZn3) 3.85 -2.20 -1.88 -1.82 -1.85 0.30", "O 133 (GaZn2) 3.85 5.47 5.29 4.97 5.47 0.29", "Ga 27 (4 O) 3.88 -17.5 -9.4 -9.5 -9.9 0.65", "O 139 (In2Ga) 3.92 4.39 4.39 4.10 4.62 0.46", "O 134 (GaZn2, was InGaZn2) 3.94 2.85 3.11 2.87 3.28 0.55"]}, "run_times": ["r²SCAN ground state, with core levels and field gradients, in VASP, 2 runs (153 to 154 atoms): 357 to 572 s each on 16 vCPUs (Intel Xeon).", "LAK ground state, with core levels and field gradients, in VASP (153 atoms): 780 s on 16 vCPUs (AMD EPYC).", "HSE06 ground state, with core levels and field gradients, in VASP (153 atoms): 2,747 s on 16 vCPUs (Intel Xeon)."]}